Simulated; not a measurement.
{"formula": "CsHoS2", "space_group": "P6_3/mmc", "property": "electronic permittivity and Born charges", "method": {"name": "HSE06 perturbation theory, with the ions held, on the structure from r²SCAN+rVV10", "program": "our DFT code", "known_error": "In our tests of HSE06 on 19 crystals without moments, the electronic permittivity was typically 2% from the measured one, and at worst 35% too low, but no tested crystal had 4f in the core."}, "notes": ["The indices and the reflectance, at normal incidence, hold well below the gap and above the vibrations, and the polarisability is by Clausius and Mossotti's relation. A single permittivity is a mean over directions, and the single index and the reflectance follow from the mean electronic permittivity. The principal indices are listed lowest first, and the birefringence is their spread.", "Tensors have x along a and y in the plane of a and b, and a Born tensor is that of the atom at its site's listed position, with a row for each direction of the field.", "The structure's stability wasn't tested in HSE06.", "The remaining notes are on the crystal's structure and ground state.", "Ho is calculated as trivalent, with its 4f electrons held in the core, so their moment and levels are left out. Its PAW file is pslibrary's, regenerated with an added f projector that was set by agreement with VASP.", "The gap in r²SCAN+rVV10 is usually too narrow, but the 4f levels that are left out, above all Pr's and Tb's, can really lie inside a wide gap, and make the real one narrower still."], "structure": {"cell": {"a": 4.032, "c": 15.997}, "sites": [["Cs", "2c", "1/3", "2/3", 0.25], ["Ho", "2a", 0, 0, 0], ["S", "4f", "1/3", "2/3", 0.5913]], "relaxed_in": "r²SCAN+rVV10", "starting_structure": "a calculated one from the Materials Project"}, "values": {"electronic_permittivity": 4.54, "refractive_index": 2.13, "principal_refractive_indices": [2.065, 2.163, 2.163], "birefringence": 0.098, "reflectance_below_the_gap": 0.131, "electronic_polarisability_Å3_per_formula_unit": 14.6, "electronic_permittivity_tensor": [[4.68, 0, 0], [0, 4.68, 0], [0, 0, 4.26]], "born_charges_e": [{"site": "Cs", "mean": 1.41, "tensor": [[1.05, 0, 0], [0, 1.05, 0], [0, 0, 2.13]]}, {"site": "Ho", "mean": 3.49, "tensor": [[4.19, 0, 0], [0, 4.19, 0], [0, 0, 2.1]]}, {"site": "S", "mean": -2.45, "tensor": [[-2.62, 0, 0], [0, -2.62, 0], [0, 0, -2.12]]}]}, "ground_state": {"method": "r²SCAN+rVV10", "program": "our DFT code", "energy_above_hull_meV_per_atom": 0, "magnetic_order_without_4f_moments": "none"}, "run_times": {"this_property": ["Our DFT code, HSE06 single point (8 atoms, 16 k-points): 16 s on 16 vCPUs (Intel Xeon).", "Our DFT code, HSE06 DFPT permittivity and Born charges with their ground state (8 atoms, 16 k-points, 128-point k-mesh for the field's response in a reduced basis, 200-point k-mesh for the sum of the electric susceptibility, 9-point k-mesh for the exact exchange in that response): 8.0 min on 32 vCPUs (Intel Xeon).", "Together these used 4.3 vCPU-hours."]}}